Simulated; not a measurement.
{"formula": "AgCdInSe3", "space_group": "Cm", "property": "point defect", "of": {"defect": "Li on Cd's site"}, "method": {"name": "HSE06 supercell at one k-point, with the atoms held where r²SCAN+rVV10 left them after a search in PBEsol, and corrected for its size", "program": "VASP 6.6.1, with our DFT code for the band gap and the permittivities, and pydefect 0.10.1 for the correction", "known_error": "Only two deep acceptors' levels were checked, which were 0.06 and 0.13 eV deeper than measured."}, "notes": ["Charges from +1 to −1 were calculated, in a supercell of 48 atoms whose images lie 10.5 Å apart. There, at one mean-value k-point, away from Γ, VASP relaxed seven defect structures with PBEsol, and then, with r²SCAN+rVV10, the best at each charge that the defect held. A relaxation stops, often at its first step in the second functional, once it is predicted to gain under 4 meV more in the first or 8 meV in the second, and that gain is counted. One that runs out of steps may have up to 50 meV left. The size correction (after Kumagai and Oba) uses a static permittivity of 10.0 to 11.1 by axis, from our DFT code's perturbation theory with r²SCAN. That functional gives this crystal a direct gap of only 0.22 eV, so the permittivity is a rough one, from a coarse k-mesh that avoids the points of high symmetry.", "Only the nearest neighbours are listed, so longer bonds may be left out.", "The remaining notes are on the crystal's structure and ground state.", "r²SCAN+rVV10 puts Cu's and Ag's filled d levels too high, so such a compound's gap is typically 0.6 to 1.1 eV too narrow, and can close."], "caution": "Some of these results are doubtful; see the notes after them.", "structure": {"cell": {"a": 14.222, "b": 4.262, "c": 6.125, "beta": 115.62}, "sites": [["Ag", "2a", 0, 0, 0], ["Cd", "2a", 0.3344, 0, 0.3319], ["In", "2a", 0.6626, 0, 0.6458], ["Se", "2a", 0.1652, 0, 0.9042], ["Se", "2a", 0.4988, 0, 0.2459], ["Se", "2a", 0.831, 0, 0.5826]], "relaxed_in": "r²SCAN+rVV10", "starting_structure": "a calculated one, made by putting other elements into a structure from the Materials Project or the Crystallography Open Database and relaxing it with the learned potential PET-OMat"}, "values": {"host_band_gap_eV": 0.74, "stable_charges": [0, -1], "further_charges_may_be_stable": true, "transition_levels": [{"charges": "0/-1", "above_valence_band_eV": null, "below_conduction_band_eV": null}]}, "ground_state": {"method": "r²SCAN+rVV10", "program": "our DFT code", "energy_above_hull_meV_per_atom": 14, "magnetic_order": "none"}, "notes_on_the_results": {"notes": ["VASP then ran HSE06 on three of the defect's structures and on the perfect cell, with the atoms held. Those are the states that were stable in r²SCAN or might become so, and the hybrid hasn't tested any other charge. The valence-band top is the perfect cell's highest level, moved by r²SCAN's step from its k-point to the true top, and the gap of 0.7 eV is HSE06's by our DFT code.", "As the Fermi level rises through the gap, the defect's charge goes from 0 to −1. (0/−1) isn't settled: at a charge of 0, the search for a trapped hole found only one that has at most a quarter of its orbital on any one atom, and whose depth this method can't give. It isn't known whether the defect can turn positive.", "Counting from the valence-band top, the study from r²SCAN+rVV10's energies, in the same gap, has (0/−1) not settled.", "At a charge of −1, it has 4 Se at 2.51 to 2.58 Å, where Cd had 4 Se at 2.61 to 2.68 Å.", "These further numbers aren't settled. By HSE06's own states, at 0 and −1, (0/−1) lies 0.06 eV inside the valence band."]}, "run_times": {"this_property": ["Our DFT code, r²SCAN single point, 2 runs (6 atoms): 9 s (60 k-points) and 12 s (243 k-points) on 4 vCPUs.", "Our DFT code, r²SCAN single point with band energies, 4 runs (6 atoms, 135 k-points): from 10 s (bands at 5 k-points) to 32 s (bands at 205 k-points) on 4 vCPUs, summing to 80 s.", "Our DFT code, HSE06 single point with band energies, 2 runs (6 atoms, 135 k-points): 2.5 min (bands at 1 k-point) and 3.6 min (bands at 5 k-points) on 16 vCPUs (AMD EPYC).", "Our DFT code, HSE06 single point (6 atoms, 135 k-points): 2.6 min on 16 vCPUs (AMD EPYC).", "Our DFT code, r²SCAN DFPT permittivity and Born charges with their ground state (6 atoms, 48 k-points): 3.6 min on 4 vCPUs (AMD EPYC).", "Our DFT code, r²SCAN DFPT Γ-point phonons with their ground state (6 atoms, 48 k-points): 4.3 min on 16 vCPUs (AMD EPYC).", "pydefect, finite-size charge corrections, 14 runs: 2 to 3 s each on 4 vCPUs, summing to 36 s.", "Its runs, timed or not, include those on the perfect crystal, and the semilocal search for the defect's structures."]}}